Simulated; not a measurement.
{"formula": "CaBi2GaO6", "space_group": "R3", "property": "magnetocrystalline anisotropy and orbital moments", "method": {"name": "r²SCAN with spin–orbit coupling", "program": "dft", "known_error": "Our tests hardly cover such a crystal, and so don't give its error."}, "notes": ["These values belong to the calculated collinear order, which may well not be the real one, and another order would have others.", "The finest k-mesh has 343 points, with a smearing of 0.05 eV.", "The anisotropy is for 0 K, and includes the dipolar energy.", "An element's sites are numbered as they come in the structure.", "The remaining notes are on the crystal's structure and ground state.", "r²SCAN can choose the wrong magnetic order, or give one to a crystal that really has none."], "caution": "Some of these results are doubtful; see the notes after them.", "values": {"spin_magnetisation_T": 0.08}, "structure": {"cell": {"a": 5.67, "c": 14.802}, "sites": [["Ca", "3a", 0, 0, 0], ["Bi", "3a", 0, 0, 0.2146], ["Bi", "3a", 0, 0, 0.723], ["Ga", "3a", 0, 0, 0.5094], ["O", "9b", 0.0027, 0.4058, 0.7806], ["O", "9b", 0.0064, 0.7324, 0.6047]], "relaxed_in": "r²SCAN", "starting_structure": "a calculated one from the Alexandria database"}, "ground_state": {"method": "r²SCAN", "program": "dft", "energy_above_hull_meV_per_atom": 100, "magnetic_order": "ferromagnetic", "kind_of_order_is_decided_in_this_method": false}, "notes_on_the_results": {"notes": ["These values may be far off, even in sign, since it is an insulator in which Bi's moment isn't that of a d shell.", "The anisotropy is from self-consistent runs with spin–orbit coupling, since second variation fails for it. In r²SCAN, without the coupling, the spin moments within atomic spheres are Bi1 0.11, O1 0.09, O2 0.18 μB. The magnetic atoms are taken to be those of Bi1 and O2. Without spin–orbit coupling, and on a rough k-mesh, the gap is about 0.4 eV. With the coupling, the narrowest in the self-consistent runs is 0.37 eV.", "The easy axis comes out as c. Spins at right angles to it, along a, cost 0.0062 meV per magnetic atom more, so K = 0.0287 MJ/m³. K is less than semilocal functionals usually miss by in an insulator, so which direction is easier isn't settled.", "No orbital moments are given, since they come from second variation, which fails for this crystal.", "The anisotropy field 2|K|/M would be 0.85 T and the hardness 2.24, but no field, magnetic hardness or energy product is given as a value, since K's sign isn't settled.", "In the self-consistent runs the spins cant by up to 3°.", "The remaining notes are on the crystal's structure and ground state.", "The magnetic order is undecided, since the lowest states are too close to rank with confidence.", "The gap depends on the order: in r²SCAN and on the same k-points, another state, with opposed spins and no net moment, has a gap that is 0.12 eV wider.", "In r²SCAN, a gap as narrow as this crystal's is often half the real one, or less.", "By the formula's charges, its Bi has a partly filled s shell, so in the real crystal those ions may split into two valences, and have no moments. In our tests the lowest forms of BaBiO₃, SrBiO₃ and BiO₂ had two Bi sites and no moments."]}, "run_times": {"this_property": ["r²SCAN single point with force-theorem magnetic anisotropy, stopped by an error (10 atoms, 5×5×5 k-mesh, spin-polarised): 21 s on 16 vCPUs (Intel Xeon).", "r²SCAN single point (10 atoms, 5×5×5 k-mesh, spin-polarised): 16 s on 4 vCPUs (Intel Xeon).", "pymatgen, Ewald sums of magnetic dipoles: 1 s on 4 vCPUs (Intel Xeon).", "r²SCAN+SOC single point, 6 runs (10 atoms): from 45 s (5×5×5 k-mesh) to 5.3 min (7×7×7 k-mesh) on 16 vCPUs (Intel Xeon), summing to 15 min.", "Together these used 4.2 vCPU-hours."]}}